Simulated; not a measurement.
{"formula": "Si", "space_group": "Cmcm", "property": "lattice thermal conductivity", "of": {"temperature_K": 300}, "method": {"name": "the phonons' Boltzmann equation with three-phonon, four-phonon and isotope scattering, and wave-like tunnelling between branches, on forces from r²SCAN", "program": "The DFT code, phono3py 4.13 and FourPhonon 1.3, with our own scripts for the force constants", "known_error": "In our test of r²SCAN near 300 K on 44 crystals that are bonded in three dimensions, it lay typically 13% above single crystals' measured values and 50% above polycrystals', and one in ten was off by a factor of 2."}, "notes": ["The conductivity is a mean over directions, for the perfect lattice as it is at 0 K, whether or not that survives to this temperature.", "The force constants were fitted to the forces in 118 randomly displaced supercells.", "The strongest bonds set the cubic forces' share, which says little of a loosely held atom.", "The carriers' medians are weighted by the heat that each mode carries, and that of the free path needn't be the product of the other two. These medians follow whichever modes still carry the heat, so more scattering can raise them.", "The carriers' speed along a direction is only its part that way, and the figures that name no direction are of the mean.", "Branches are counted from the lowest at each wavevector.", "The phonons' mesh has 750 wavevectors, and a listed mode's share of the heat is that of all its equivalent wavevectors together. The modes nearest Γ also stand for the longer waves that the mesh misses, so their shares, and those of the lowest frequencies, depend on the mesh.", "The grains' walls are taken to scatter every phonon. The values by axis within one grain have the bulk crystal's tunnelling.", "Wavevectors q are in the reciprocal axes of the conventional cell."], "caution": "The crystal's structure or ground state is in some doubt; see the notes after the results.", "structure": {"cell": {"a": 3.83, "b": 10.719, "c": 12.685}, "sites": [["Si", "8f", 0, 0.0287, 0.0906], ["Si", "8f", 0, 0.2427, 0.0549], ["Si", "8f", 0, 0.4287, 0.1573]], "relaxed_in": "r²SCAN", "starting_structure": "a calculated one from the Materials Project"}, "values": {"conductivity_W_per_m_K": 65, "conductivity_by_axis_W_per_m_K": {"a": 93, "b": 66, "c": 36}, "isotopically_pure_conductivity_W_per_m_K": 68, "conductivity_in_100_nm_grains_W_per_m_K": 21, "conductivity_by_axis_within_one_100_nm_grain_W_per_m_K": {"a": 33, "b": 21, "c": 9.6}, "frequency_below_which_heat_is_carried_in_100_nm_grains_cm-1": {"50%": 139, "90%": 257}, "percent_of_heat_by_the_lowest_three_branches_in_100_nm_grains": 35, "lattice_thermal_diffusivity_mm2_per_s": 42, "isochoric_heat_capacity_MJ_per_m3_K": 1.53, "heat_carriers": {"median_free_path_nm": 310, "median_speed_km_per_s": 4.5, "median_lifetime_ps": 69, "percent_of_heat_capacity_that_carries_half_the_heat": 1.4}, "heat_carriers_along_the_best_direction": {"median_speed_km_per_s": 3.8, "median_lifetime_ps": 59, "percent_of_heat_capacity_that_carries_half_the_heat": 1.3}, "heat_carriers_along_the_worst_direction": {"median_speed_km_per_s": 3.3, "median_lifetime_ps": 100, "percent_of_heat_capacity_that_carries_half_the_heat": 0.3}, "frequency_below_which_heat_is_carried_cm-1": {"50%": 88, "90%": 185}, "percent_of_heat_by_frequency_cm-1": {"0 to 50": 20, "50 to 75": 21, "75 to 100": 17, "100 to 125": 13, "125 to 150": 11, "150 to 175": 7, "175 to 200": 4, "200 to 225": 2, "225 to 250": 2, "over 250": 4}, "percent_of_heat_by_branch": {"1": 20, "2": 24, "3": 16, "4": 10, "5": 7, "6": 4, "7 to 36": 20}, "modes_that_carry_the_most_heat": [{"branch": 3, "at": "q = (1/15, 0, 0)", "equivalent_wavevectors": 2, "frequency_cm-1": 51, "speed_km_per_s": 8.5, "lifetime_ps": 260, "percent_of_heat": 2.3}, {"branch": 2, "at": "q = (1/15, 0, 0)", "equivalent_wavevectors": 2, "frequency_cm-1": 29, "speed_km_per_s": 4.9, "lifetime_ps": 720, "percent_of_heat": 2.2}, {"branch": 4, "at": "q = (1/15, 1/5, 1/5)", "equivalent_wavevectors": 8, "frequency_cm-1": 82, "speed_km_per_s": 7.9, "lifetime_ps": 83, "percent_of_heat": 1.9}, {"branch": 3, "at": "q = (0, 0, 1/5)", "equivalent_wavevectors": 2, "frequency_cm-1": 44, "speed_km_per_s": 8.2, "lifetime_ps": 260, "percent_of_heat": 1.9}, {"branch": 3, "at": "q = (1/15, 1/5, 0)", "equivalent_wavevectors": 4, "frequency_cm-1": 75, "speed_km_per_s": 8.6, "lifetime_ps": 100, "percent_of_heat": 1.7}, {"branch": 2, "at": "q = (0, 1/5, 0)", "equivalent_wavevectors": 2, "frequency_cm-1": 30, "speed_km_per_s": 4.6, "lifetime_ps": 580, "percent_of_heat": 1.7}, {"branch": 2, "at": "q = (1/15, 1/5, 1/5)", "equivalent_wavevectors": 8, "frequency_cm-1": 53, "speed_km_per_s": 5.1, "lifetime_ps": 170, "percent_of_heat": 1.6}, {"branch": 1, "at": "q = (1/15, 1/5, 1/5)", "equivalent_wavevectors": 8, "frequency_cm-1": 47, "speed_km_per_s": 4.6, "lifetime_ps": 200, "percent_of_heat": 1.6}], "heat_capacity_weighted_anharmonic_linewidth_percent_of_frequency": 0.33, "cubic_forces_at_classical_thermal_displacements_percent_of_harmonic": 15, "four_phonon_percent_of_heat_carrying_phonons_scattering": 6, "tunnelling_percent_of_conductivity": 0}, "measured": ["Measured on Si (Fd-3m): thermal conductivity 150 W/(m K) (bulk).", "Measured on Si (diamond, Fd-3m): thermal conductivity 148 W/(m K).", "Measured on Si (diamond, Fd-3m): thermal conductivity 1.5 W/(cm K).", "Measured on Si (diamond cubic, Fd-3m): thermal conductivity 150 W/(m K) (300 K).", "Measured on Si (diamond, Fd-3m): thermal conductivity 1.5 W/(cm K), or 150 W/(m K).", "Measured on Si (Fd-3m): thermal conductivity 156 W/(m K) (300 K, handbook value).", "Measured on Si (Fd-3m): thermal conductivity 149 W/(m K) (from heat flux at 100 K/cm gradient)."], "ground_state": {"method": "r²SCAN", "program": "dft", "energy_above_hull_meV_per_atom": 110, "magnetic_order": "none"}, "notes_on_the_results": {"notes": ["The conductivity would be 7% higher without four-phonon scattering, and 2% lower in the relaxation-time approximation.", "Our own correction for the longest sound waves, which phono3py's mesh samples poorly, gives 12% of the conductivity.", "By the fitted force constants, the lowest optical mode at Γ is 59 cm⁻¹, moving the atoms mostly along b; and the lowest mode of the waves that double the cell, at q = (0, 0, 1/2), is 46 cm⁻¹, moving the atoms mostly along b.", "A separate calculation of its harmonic spectrum, by frozen waves, found no imaginary mode at its own wavevectors.", "The remaining notes are on the crystal's structure and ground state.", "Another structure of this formula, a measured one (COD 4104917) in space group Fd-3m, lies 110 meV per atom below the crystal.", "At its size, the gap in r²SCAN is typically 20 to 40% too narrow, by our tests, and can be under half the real one."]}, "run_times": {"this_property": ["Drawing of randomly displaced supercells: 1 s on 4 vCPUs (Intel Xeon).", "r²SCAN single point, 120 runs: from 6 s (60 atoms, 6 k-points) to 18 s (60 atoms, 16 k-points) on 16 vCPUs, summing to 19 min.", "r²SCAN single point, 2 runs (48 atoms, 5 k-points): 12 to 13 s each on 4 vCPUs (AMD EPYC).", "phono3py and FourPhonon, phonon Boltzmann transport with three-phonon scattering and randomly sampled four-phonon processes, after a fit of force constants to given forces (12 atoms, 750 three-phonon q-points): 4.3 min on 16 vCPUs (AMD EPYC).", "Together these used 6.2 vCPU-hours."]}}